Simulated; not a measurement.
{"formula": "La2NiRuO6", "space_group": "P2_1/c", "property": "vacancy", "of": {"defect": "Ni vacancy", "charge": 0}, "method": {"name": "r²SCAN+U (U = 2.4 eV on Ni) supercell, relaxed in a fixed cell", "program": "dft", "known_error": ""}, "notes": ["It is in a ferrimagnetic supercell of 80 atoms that repeats every 11.2 Å.", "With a U, the energy of elemental Ni has a shift that is fitted to measured formation enthalpies.", "In the compound the chemical potential of Ni is at most its element's, and wherever it is lower, the vacancy costs less by as much.", "Only the neutral defect was calculated, though in a crystal with a gap a charged one may cost less.", "The remaining notes are on the crystal's structure and ground state.", "r²SCAN+U can choose the wrong magnetic order, or give one to a crystal that really has none."], "caution": "Some of these results are doubtful; see the notes after them.", "structure": {"cell": {"a": 5.594, "b": 5.587, "c": 9.653, "beta": 125.23}, "sites": [["La", "4e", 0.2595, 0.0514, 0.7511], ["Ni", "2a", 0, 0, 0], ["Ru", "2d", 0.5, 0, 0.5], ["O", "4e", 0.1688, 0.0083, 0.2534], ["O", "4e", 0.2498, 0.6993, 0.0412], ["O", "4e", 0.3441, 0.2113, 0.0482]], "relaxed_in": "r²SCAN+U (U = 2.4 eV on Ni)", "starting_structure": "a measured one from the Crystallography Open Database"}, "values": {"formation_energy_with_its_atom_put_in_its_element_eV": 1.23, "element_as": "Ni's fitted energy", "change_of_net_moment_muB": 4.0}, "ground_state": {"method": "r²SCAN+U", "program": "dft", "energy_above_hull_meV_per_atom": 0, "magnetic_order": "ferrimagnetic"}, "notes_on_the_results": {"notes": ["Relaxing moves the nearest atoms: 6 O by 0.10 Å outwards on average.", "The crystal's gap in r²SCAN+U is 0.26 eV, and the vacancy leaves 2.0 holes in the valence band or near it. Electrons or holes crowd the band of so small a cell, and an estimate of that, 0.05 eV, has been taken off the energy.", "If Ni's charge in the crystal is +2, as was assumed, its vacancy leaves two holes. A U can hold them on single atoms, so relaxations were started with them on chosen atoms, and with none chosen. In the lowest, no single atom with a U takes up much of them. Every start ended in that state. No start put a lone hole on a single anion. Other placements may be lower.", "A learned potential (PET-OMat) gave DFT its first guess, and found no other low minimum by pushing the atoms around this vacancy. Two further starting structures for DFT had a new bond between two of the vacancy's anions. Those gave no clearly lower form.", "The remaining notes are on the crystal's structure and ground state.", "Against the structure on which the magnetic orders were first compared, the lowest one's relaxation shifts atoms by up to 0.05 Å.", "The crystal has moments on Ru, which has no U, and in our tests on such compounds so narrow a gap in r²SCAN+U was typically a seventh of HSE06's.", "The ground state leaves out spin–orbit coupling, which is strong on Ru, and can change or remove the moments, and with them the order and any gap."]}, "run_times": {"this_property": ["The learned potential PET-OMat, relaxations of a supercell with a vacancy (79 atoms, 1 defect position): 47 s on 16 vCPUs (AMD EPYC).", "r²SCAN+U relaxation in a fixed cell, 10 runs (2×2×2 k-mesh, spin-polarised): from 1.9 min (79 atoms, 5 steps) to 6.7 min (79 atoms, 13 steps) on 16 vCPUs, summing to 37 min.", "r²SCAN+U single point (20 atoms, 32 k-points, spin-polarised): 27 s on 4 vCPUs (Intel Xeon).", "r²SCAN+U single point, 2 runs (spin-polarised): 23 s (20 atoms, 192 k-points) and 4.2 min (79 atoms, 48 k-points) on 16 vCPUs.", "Together these used 11 vCPU-hours.", "Its runs, timed or not, include those on the perfect crystal, but not any shared ones behind its element's energy."]}}